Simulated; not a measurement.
{"formula": "BaHgO2", "space_group": "P6_322", "property": "elastic stiffness", "method": {"name": "r²SCAN, from the stresses under strains of about 1% with the atoms relaxed, at 0 K", "program": "dft", "known_error": "In our tests of r²SCAN on semiconductors and insulators without moments, the bulk modulus was typically 6% from the measured one (167 crystals), and the shear modulus 4%, mostly too high (57)."}, "notes": ["The constants are the independent ones, in Voigt's notation, with x along a and y in the plane of a and b.", "The first three moduli are a polycrystal's, as Hill's means of Reuss's and Voigt's bounds, and they give the sound speeds and the Debye temperature. The hydrostatic bulk modulus is a single crystal's, in the limit of zero pressure. The minimum conductivity is Cahill's estimate of what vibrations alone would carry in the same solid fully disordered, at high temperature, and isn't the crystal's.", "An elastically stable crystal can still have unstable vibrations.", "The values leave out spin–orbit coupling.", "The remaining notes are on the crystal's structure and ground state.", "A real form can lie above another if it is made at high pressure or temperature. DFT can also misrank two forms, as r²SCAN puts rutile above anatase, and hcp Co above bcc.", "The gap in r²SCAN is typically 20 to 30% too narrow, by our tests."], "values": {"bulk_modulus_GPa": 57.4, "shear_modulus_GPa": 18.0, "young_modulus_GPa": 49.0, "poisson_ratio": 0.36, "elastically_stable": true, "elastic_constants_GPa": {"C11": 70.5, "C12": 41.7, "C13": 40.5, "C33": 159, "C44": 13.5}, "density_g_per_cm3": 7.25, "hydrostatic_bulk_modulus_GPa": 54.3, "bulk_modulus_bounds_GPa": [54.3, 60.6], "shear_modulus_bounds_GPa": [16.0, 20.1], "universal_anisotropy_index": 1.4, "bulk_over_shear_modulus": 3.19, "young_moduli_along_x_y_z_GPa": [43.8, 43.8, 130], "linear_compressibilities_along_x_y_z_per_TPa": [8.14, 8.14, 2.14], "longitudinal_sound_speed_km_per_s": 3.35, "transverse_sound_speed_km_per_s": 1.58, "mean_sound_speed_km_per_s": 1.77, "debye_temperature_K": 191, "minimum_lattice_thermal_conductivity_W_per_m_K": 0.47}, "structure": {"cell": {"a": 6.843, "c": 12.529}, "sites": [["Ba", "2a", 0, 0, 0], ["Ba", "4f", "1/3", "2/3", 0.0334], ["Hg", "6h", 0.8254, 0.6508, 0.25], ["O", "12i", 0.0377, 0.3509, 0.6109]], "relaxed_in": "r²SCAN", "starting_structure": "a calculated one from the Materials Project"}, "ground_state": {"method": "r²SCAN", "program": "dft", "energy_above_hull_meV_per_atom": 48, "magnetic_order": "none"}, "notes_on_the_results": {"notes": ["The remaining notes are on the crystal's structure and ground state.", "The crystal lies 48 meV per atom above another structure of this formula, one from the Materials Project in space group R-3m."]}, "run_times": {"this_property": ["r²SCAN relaxation in a fixed cell for the elastic constants, 5 runs (24 atoms, 75 k-points): from 18 s (2 steps) to 72 s (4 steps) on 16 vCPUs (Intel Xeon), summing to 3.4 min."]}}